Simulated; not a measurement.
{"formula": "Rb4ScPu3Se8", "space_group": "R-3m", "property": "refractive index and optical absorption", "method": {"name": "r²SCAN+rVV10 by independent particles, moved to HSE06's gap, without excitons, local fields, phonons or spin–orbit coupling", "program": "dft", "known_error": "We have no test on magnets, and in our tests on 54 other crystals with direct gaps over 1.2 eV, it missed the refractive index measured below the gap by 3% on average."}, "notes": ["Spin–orbit coupling, which is left out, splits a partly filled f shell, and may change the gap and this spectrum markedly.", "The onsets share the error of HSE06's gap. We have no test on such magnets, and in our tests on four magnetic dioxides of actinides HSE06 missed the measured gap by 0.3 eV on average.", "Coordinates of k are in the reciprocal axes of the conventional cell.", "The remaining notes are on the crystal's structure and ground state.", "A partly filled 5f shell has several states in r²SCAN, and a calculation can end in one that is up to 0.1 eV per atom above the lowest, with another gap and another ranking of the magnetic orders.", "r²SCAN puts the filled 5f levels of plutonium too high and the empty ones too low, so the real gap may be much wider than r²SCAN's.", "With spin–orbit coupling a gap in r²SCAN+rVV10 is usually too narrow, so it needn't be nearer the real one than the gap without.", "r²SCAN+rVV10 can choose the wrong magnetic order, or give one to a crystal that really has none."], "caution": "Some of these results are doubtful; see the notes after them.", "structure": {"cell": {"a": 8.479, "c": 23.584}, "sites": [["Rb", "3a", 0, 0, 0], ["Rb", "9e", 0.5, 0, 0], ["Sc", "3b", 0, 0, 0.5], ["Pu", "9d", 0.5, 0, 0.5], ["Se", "6c", 0, 0, 0.2342], ["Se", "18h", 0.1589, 0.8411, 0.5647]], "relaxed_in": "r²SCAN+rVV10", "starting_structure": "a calculated one from the Alexandria database"}, "values": {"refractive_index_at_long_wavelengths": 2.3, "electronic_permittivity": 5.27, "refractive_index_at_589_nm": 2.63, "refractive_index_at_589_nm_by_polarisation": {"across c": 2.8, "along c": 2.26}, "birefringence_at_long_wavelengths": 0.231, "birefringence_at_589_nm": 0.54, "abbe_number": null, "onset_of_direct_absorption_at_1_per_μm_eV": 2.13, "onset_above_band_gap_eV": 0.0, "onset_of_direct_absorption_at_10_per_μm_eV": 2.89, "direct_absorption_at_589_nm_per_μm": 0, "efficiency_of_an_ideal_solar_cell_0.5_μm_thick_by_direct_absorption_percent": 19.4}, "ground_state": {"method": "r²SCAN+rVV10", "program": "dft", "energy_above_hull_meV_per_atom": 5, "magnetic_order": "ferromagnetic", "kind_of_order_is_decided_in_this_method": false}, "notes_on_the_results": {"notes": ["Every transition is moved up by 1.37 eV, which makes the least direct gap 2.13 eV, as in HSE06. That is also its band gap. The calculated cell is nearly 4 copies of a smaller one, whose bands it folds together, so the least direct gap here may be an indirect gap of that smaller cell.", "The transition across r²SCAN+rVV10's least direct gap, at a point near k = (0.29, 0.24, 0.13) in this cell's folded zone, is weak: its Kane energy 2|p|²/m is 0.02 eV, as a mean over polarisations (0.02 across c and 0.00 along c). That is summed over the 3 transitions within about 0.03 eV of the lowest. The first transition at that point whose mean Kane energy is 1 eV or more lies 2.86 eV higher.", "Some polarisation reaches 1 per μm at 2.13 eV, and at 2.39 eV all of them do, a spread of 0.26 eV. By axis, it is first reached at 2.13 eV across c and 2.39 eV along c.", "Up to 9 eV, the mean ε₂, smoothed by 0.1 eV, has peaks of 1.0 at 2.3 eV, 3.3 at 3.0 eV, 5.0 at 4.7 eV and 5.5 at 5.9 eV.", "The mean index rises by 0.0703 from 656 to 486 nm, for an Abbe number of 23.3, which doesn't count, since the crystal absorbs at or near those wavelengths.", "Sunlight (AM1.5G) offers 11.8 mA/cm² above the band gap of 2.13 eV, of which a film 500 nm thick on a mirror, with no reflection at its front, absorbs 11.5. With only the radiative loss of a perfect absorber with that gap, a film's efficiency would be 19.4%. That is as uncertain as the absorption near the edge.", "The shift exceeds the gap that it corrects, so the strength of the absorption near the edge is uncertain. Where that absorption is strong, the index is uncertain too, even at long wavelengths. In a magnet one shift for all transitions is crude, and those within an ion's own shell, which colour many such crystals, are missing. With Pu, spin–orbit coupling could lower the edge by anything from almost nothing to about 1.2 eV, and no value from this spectrum is corrected for that. If p, d or f levels of Pu form a band edge, spin–orbit coupling mixes them, which can brighten a weak or forbidden transition, though not one that parity forbids, and can shrink the spread between polarisations. r²SCAN+rVV10 misplaces the f levels of Pu, so the transitions from or to them are unreliable.", "The remaining notes are on the crystal's structure and ground state.", "The ground state's moments on plutonium are the spins alone, without the orbital moments that spin–orbit coupling brings. The real moments on plutonium, and their order, may be quite different, or they may vanish.", "The magnetic order is undecided, since the lowest states are too close to rank with confidence."]}, "run_times": {"this_property": ["HSE06 single point with band energies, 2 runs (16 atoms, 16 k-points, bands at 4 k-points, spin-polarised): 6.4 to 8.4 min each on 16 vCPUs (Intel Xeon).", "PBEsol+U single point, 2 runs (16 atoms, 9 k-points, spin-polarised): 25 to 60 s each on 4 vCPUs (Intel Xeon).", "PBEsol+U search for the lowest filling of the orbitals (16 atoms, 9 k-points, spin-polarised, light settings): 4.0 min on 4 vCPUs (Intel Xeon).", "r²SCAN+rVV10 single point with independent-particle optics, 2 runs (16 atoms, 98 k-points, spin-polarised): 96 s (1 k-point for the optics, 67 empty bands) and 12 min (127 empty bands, k·p interpolation between the k-points) on 16 vCPUs (Intel Xeon).", "Together these used 8.0 vCPU-hours."]}}